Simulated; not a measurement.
{"formula": "Sr2ZrIrO6", "space_group": "P2_1/c", "property": "magnetic moments under pressure", "method": {"name": "r²SCAN, from cells of slightly less and more volume with the shape and atoms relaxed, at 0 K", "program": "The DFT code (and the DFT code for the ground state's spin–orbit coupling)", "known_error": "In our tests of r²SCAN on three strongly magnetic metals, the net moment's fall with pressure was within 12% of the measured one in two of them, but three times too small in YFe₂, and in 29 crystals whose d ln m/d ln V was 1 or more, another meta-GGA found no magnetic order in half, and typically differed by a factor of two in the rest."}, "notes": ["The remaining notes are on the crystal's structure and ground state.", "The ground state's two gaps alone don't show whether spin–orbit coupling has inverted the bands.", "Without a U, r²SCAN can turn an insulating oxide or halide with moments into a metal.", "The magnetic orders were compared without spin–orbit coupling, which is strong on Ir, and can change which is lowest.", "r²SCAN can give a metal moments that are too large, or that the real one lacks, and can choose the wrong order."], "caution": "Some of these results are doubtful; see the notes after them.", "structure": {"cell": {"a": 5.71, "b": 5.683, "c": 9.857, "beta": 125.31}, "sites": [["Sr", "4e", 0.2541, 0.0166, 0.751], ["Zr", "2a", 0, 0, 0], ["Ir", "2d", 0.5, 0, 0.5], ["O", "4e", 0.2026, 0.0052, 0.2547], ["O", "4e", 0.2588, 0.7226, 0.027], ["O", "4e", 0.3046, 0.2316, 0.0271]], "relaxed_in": "r²SCAN", "starting_structure": "a guess, made by putting other elements into another crystal's structure, and relaxing or resizing it with learned potentials"}, "values": {"log_moment_slope_with_log_volume": null, "hydrostatic_bulk_modulus_GPa": 178}, "ground_state": {"method": "r²SCAN", "program": "The DFT code, and the DFT code for spin–orbit coupling, in r²SCAN's locally collinear form", "energy_above_hull_meV_per_atom": 0, "magnetic_order": "ferromagnetic"}, "notes_on_the_results": {"notes": ["With 2% less and more volume (steps of 0.02 in ln V), and the shape and atoms relaxed, in the same magnetic order, the pressure changes by +3.72 and −3.42 GPa, which is a bulk modulus of 178 GPa. Each 1% of volume changes a by 0.29%, b by 0.36% and c by 0.33%, and the angles too.", "Its elastic constants didn't settle whether the structure is mechanically stable, and these results are for it with its symmetry kept.", "Spin–orbit coupling may invert the bands, and these values, which leave it out, could then be far off.", "The remaining notes are on the crystal's structure and ground state.", "Spin–orbit coupling takes the ground state's largest spin moment from 0.46 to 0.12 μB.", "The run with the coupling has a gap of 0.09 eV, and the ground state has none without it, where one under 0.05 eV counts as none. The run with the coupling was started afresh, and also from larger moments. The starts ended within 0.1 meV per atom of each other, and the first is given. With the coupling, single spins ended up to 81° from their starting order and axis, so its changes include that.", "With spin–orbit coupling, Ir's spin density can point many ways within each atom, and r²SCAN has no unique form for that. The run with it takes the locally collinear form, which follows the spin's direction at each point. The gap and Ir's spin can depend strongly on that choice, and on the code. The projected form, which is the DFT code's default and takes only the spin along one axis, tends to give narrower gaps, and the multicollinear form wider ones. None is known to be the most accurate."]}, "run_times": {"this_property": ["r²SCAN relaxation in a fixed cell, 7 runs (20 atoms, 350 k-points, spin-polarised): from 45 s (2 steps) to 1.7 min (5 steps) on 16 vCPUs (AMD EPYC), summing to 8.7 min."]}}